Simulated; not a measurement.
{"formula": "Tl2Pt5S6", "space_group": "P2_1/c", "property": "elastic stiffness", "method": {"name": "r²SCAN, from the stresses under strains of about 1% with the atoms relaxed, at 0 K", "program": "dft", "known_error": "In our tests of r²SCAN on semiconductors and insulators without moments, the bulk modulus was typically 6% from the measured one (167 crystals), and the shear modulus 4%, mostly too high (57)."}, "notes": ["The constants are the independent ones, in Voigt's notation, with x along a and y in the plane of a and b.", "The first three moduli are a polycrystal's, as Hill's means of Reuss's and Voigt's bounds, and they give the sound speeds and the Debye temperature. The hydrostatic bulk modulus is a single crystal's, in the limit of zero pressure. The minimum conductivity is Cahill's estimate of what vibrations alone would carry in the same solid fully disordered, at high temperature, and isn't the crystal's.", "An elastically stable crystal can still have unstable vibrations.", "The values leave out spin–orbit coupling.", "The remaining notes are on the crystal's structure and ground state.", "With spin–orbit coupling a gap in r²SCAN is usually too narrow, so it needn't be nearer the real one than the gap without."], "caution": "The crystal's structure or ground state is in some doubt; see the notes after the results.", "structure": {"cell": {"a": 7.013, "b": 7.011, "c": 12.404, "beta": 116.4}, "sites": [["Tl", "4e", 0.3375, 0.2098, 0.4548], ["Pt", "2a", 0, 0, 0], ["Pt", "4e", 0.0007, 0.5731, 0.7674], ["Pt", "4e", 0.4997, 0.1868, 0.2551], ["S", "4e", 0.1545, 0.6572, 0.388], ["S", "4e", 0.2559, 0.0602, 0.6645], ["S", "4e", 0.2575, 0.5663, 0.6932]], "relaxed_in": "r²SCAN", "starting_structure": "a calculated one from the Materials Project"}, "values": {"bulk_modulus_GPa": 72.5, "shear_modulus_GPa": 23.4, "young_modulus_GPa": 63.4, "poisson_ratio": 0.35, "elastically_stable": true, "elastic_constants_GPa": {"C11": 123, "C12": 50.9, "C13": 67.5, "C22": 131, "C23": 44.7, "C33": 86.5, "C44": 14.3, "C55": 19.3, "C66": 40.1, "C15": 5.0, "C25": 6.4, "C35": -7.1, "C46": 1.7}, "density_g_per_cm3": 9.58, "hydrostatic_bulk_modulus_GPa": 71.0, "bulk_modulus_bounds_GPa": [71.0, 74.0], "shear_modulus_bounds_GPa": [20.3, 26.5], "universal_anisotropy_index": 1.6, "bulk_over_shear_modulus": 3.1, "young_moduli_along_x_y_z_GPa": [63.1, 101, 41.0], "linear_compressibilities_along_x_y_z_per_TPa": [2.04, 4.09, 7.94], "longitudinal_sound_speed_km_per_s": 3.29, "transverse_sound_speed_km_per_s": 1.56, "mean_sound_speed_km_per_s": 1.76, "debye_temperature_K": 190, "minimum_lattice_thermal_conductivity_W_per_m_K": 0.47}, "ground_state": {"method": "r²SCAN", "program": "dft", "energy_above_hull_meV_per_atom": 0, "magnetic_order": "none"}, "notes_on_the_results": {"notes": ["The remaining notes are on the crystal's structure and ground state.", "The ground state's band edges weren't searched for again with spin–orbit coupling, so its gap with that may be too wide.", "Without spin–orbit coupling, a narrow gap in r²SCAN of a compound of Sb, Te, Hg or Tl can be too wide as well as too narrow."]}, "run_times": {"this_property": ["r²SCAN relaxation in a fixed cell for the elastic constants, 6 runs (26 atoms, 36 k-points): from 47 s (4 steps) to 3.0 min (5 steps) on 4 vCPUs, summing to 9.4 min.", "r²SCAN relaxation in a fixed cell for the elastic constants, 2 runs (26 atoms, 36 k-points): 19 s (3 steps) and 20 s (5 steps) on 16 vCPUs (AMD EPYC).", "r²SCAN relaxation in a fixed cell for the elastic constants (26 atoms, 36 k-points, 5 steps): 4 s on one H100 GPU.", "Together these used 48 vCPU-minutes and 4 s of an H100."]}}